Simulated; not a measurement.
{"formula": "CaYAu4Zn2", "space_group": "P4/mmm", "property": "optical response and colour of a metal", "method": {"name": "r²SCAN", "program": "dft", "known_error": "In our tests on 21 metals, its reflectance near 633 nm missed the measured one by 4 percentage points in the median, but by 19 to 28 in copper, TiN and AuAl₂, and in an earlier test by 38 in VN."}, "notes": ["The spectrum is that of independent particles, without local fields or spin–orbit coupling. The free electrons' damping isn't calculated, but taken as 0.1 eV. The transitions between bands are smeared by 0.1 eV, and their lifetimes, which would smooth peaks and dips, are left out.", "A reflectance is a flat surface's at normal incidence, and the colour is that of its mirror reflection in daylight. They and ε are means over polarisations. The film is free-standing and has that mean ε, and the sunlight is AM1.5G. The sphere is far smaller than the wavelength, and a value for a range is a mean over photon energy.", "r²SCAN puts the filled d bands of Au too high, so any transitions from them begin too low, in a true metal by some tenths of an eV.", "The lowest plasmon is taken as the first energy at which ε₁ rises through zero with an ε₂ under 2, or under 5 if that zero is sharp. The strongest peak of energy loss can lie far higher. Over 8 eV ε₁ often grazes zero, so the plasmon can be many eV wide, and another zero could have counted. Its energy hasn't been tested against measurement."], "values": {"unscreened_plasma_energy_of_free_electrons_eV": 6.38, "least_unscreened_plasma_energy_over_polarisations_eV": 6.32, "polarisation_of_plasmon_and_onset": "none, as they are those of the mean ε", "lowest_plasmon_eV": 11.91, "interband_onset_eV": null, "reflectance_percent": {"450 nm": 70, "550 nm": 80, "633 nm": 84, "650 nm": 85}, "permittivity_at_633_nm": {"ε1": -18, "ε2": 7.5}, "interband_ε2": {"0.5 eV": 101, "0.75 eV": 55, "1 eV": 42, "1.25 eV": 27, "1.5 eV": 14, "2 eV": 6.5, "3 eV": 3.2, "5 eV": 6.8}, "plasmonic_quality_−ε1/ε2_at_633_nm": 2.4, "colour_CIELAB": {"L*": 92, "a*": -1, "b*": 9, "C*": 9}, "sunlight_absorbed_by_an_opaque_piece_percent": 20, "daylight_through_a_10_nm_film_percent": 43, "width_of_hyperbolic_range_eV": 0.0, "absorption_of_a_small_sphere_in_water_um2_per_um3": {"400 to 700 nm": 36, "700 to 1350 nm": 2.0}, "mean_interband_ε2_from_800_to_2500_nm": 42}, "structure": {"cell": {"a": 4.795, "c": 6.791}, "sites": [["Ca", "1a", 0, 0, 0], ["Y", "1d", 0.5, 0.5, 0.5], ["Au", "4i", 0, 0.5, 0.2512], ["Zn", "1b", 0, 0, 0.5], ["Zn", "1c", 0.5, 0.5, 0]], "relaxed_in": "r²SCAN", "starting_structure": "a calculated one from the Open Quantum Materials Database"}, "ground_state": {"method": "r²SCAN", "program": "dft", "energy_above_hull_meV_per_atom": 106, "magnetic_order": "none"}, "notes_on_the_results": {"notes": ["The free electrons' plasma energy is 6.38 eV (6.3 across c and 6.5 along c). The mean ε₁ first rises through zero at 3.81 eV, but with an ε₂ of 4.5 that is too damped to count as a plasmon. With such a loss a zero counts only if its width is under a fifth of its energy, and this one's width is more than that energy. The lowest zero that is sharp, or has little loss, is the plasmon at 11.91 eV.", "Up to 8 eV, the mean ε₂ of the transitions between bands has a local peak of 7.0 at 4.9 eV. It is already over 1 at 0.3 eV, the lowest energy that is looked at, so no onset is given. A clear window, in which it stays under 1 just above the plasmon, is looked for only where the plasmon lies under 5 eV.", "Between 0.5 and 5 eV, a small sphere of it in water absorbs with its most prominent peak at 3.03 eV, where its cross-section for each volume is 98 μm² per μm³ and ε is −3.3 + 3.1i. The sphere's plasmon needs ε₁ near −3.5 and a small ε₂.", "From 7.42 eV to 7.66 eV, ε₁ is negative for one polarisation and positive for another, and that is the widest of several such stretches. But to count as hyperbolic it has to be larger in size than ε₂ in both, and no such range is 0.05 eV wide. Within that stretch it comes nearest at 7.51 eV, where ε is 0.26 + 3.8i across c and −0.33 + 4.5i along c."]}, "run_times": {"this_property": ["r²SCAN single point with independent-particle optics (8 atoms, 392 k-points, 196-point k-mesh for the optics, 119 bands, k·p interpolation between the k-points): 63 s on 4 vCPUs (AMD EPYC)."]}}